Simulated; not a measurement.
{"step": "Hacac* → acac* + H*", "abbreviations": {"Hacac": "acetylacetone (enol), C5H8O2", "acac": "acetylacetonate, C5H7O2"}, "face": "CoSi₂(111)", "about": "Part of a network of reactions for the thermal atomic layer deposition of CoSi2 on itself. The slab was cut from the crystal at rev-vdW-DF2's lattice (a = 5.349 Å), and is 10.7 Å thick, with its lowest 50% of atoms held and Si outermost. In rev-vdW-DF2 it had the lowest surface energy of 18 endings of 9 low-index faces that aren't polar, each in its smallest cell, at chemical potentials midway between those of the film's equilibria with its two neighbouring solids. In rev-vdW-DF2's tests of this slab with Cl, CO and an adatom, a finer k-mesh than the energies' moved an energy of adsorption by up to 0.02 eV (1.6%), a wider cell (where the site was the same) by 0.01 eV (1.2%), and more held layers by 0.09 eV (7.5%), where the percentages are of those energies' mean size.", "method": "Plane-wave PAW DFT in our DFT code. rev-vdW-DF2 made the structures and vibrations, from starts that learned potentials proposed, and r²SCAN+rVV10, optB88-vdW and RPBE are single points on those structures. optB88-vdW is close kin to rev-vdW-DF2, so their agreement shows little, and RPBE has no dispersion, so it binds large fragments too weakly. A star marks what is adsorbed. Each fragment is alone in its cell on a clean face, where a film that grows is crowded and rough. Energies are electronic, with no zero-point energy unless they say so. The slab is Co36Si72, with its lowest 54 atoms held, in a cell of 1.12 nm² by 30 Å, with a dipole correction. Its k-mesh is 2×2 shifted for structures and 3×3 shifted for energies, which are extrapolated from a Gaussian smearing of 0.2 eV. Each energy had a search for lower electronic states. rev-vdW-DF2's also tested for a magnet, and the other methods have spin only where it found one. Wavenumbers are with the slab held still, so by the reduced mass the stretch of a bond to one of its atoms is too low, by up to about half where that atom is much the lighter. Reactants and products are each at their lowest found, and apart, from runs that aren't among those timed here. Free molecules and solids were relaxed in rev-vdW-DF2 too, in cells and meshes of their own, and each method has one cutoff for them and the slab. Atoms count as bonded within 1.22 times the sum of their covalent radii plus 0.1 Å, and hollows of different stacking aren't told apart.", "search": "The learned potential PET-MAD began 18 scans and 40 guesses with the bonds half made, and refined the lowest, which it also tried at 24 other places. Another learned potential climbed from 32 copies of the lowest tops. DFT tried 3 of the lowest paths, and a lower one may exist. Moves between sites and conformers are taken to be faster than the step. One calculator jumped between all these structures, which is the likely cause of any warning on its trajectory's energy.", "known_errors": ["Against 15 barriers of small molecules on Ru, Rh, Ir and NiAl, derived from measurements (three are those of functionals that match molecular beams, one of them RPBE), the mean absolute error was 0.41 eV (46% of the mean size) in rev-vdW-DF2, 0.50 (55%) in r²SCAN+rVV10, 0.35 (39%) in optB88-vdW and 0.16 (18%) in RPBE. On average rev-vdW-DF2 put the 7 from the gas 0.56 eV (77%) too low, the 5 splittings on the surface 0.29 eV (31%) too low and the 3 recombinations 0.28 eV (22%) too high. In rev-vdW-DF2, 29 differences between them of over 0.2 eV (0.87 on average) were 58% off, and 86% had the right sign. So rev-vdW-DF2 missed our pass mark (0.2 eV and 25%, with differences under 50% off and 85% right in sign). RPBE met it. Trends between faces are barely tested. No measured case had a halogen, a precursor or a large ligand, or was on Mo or a silicide.", "A random 162 steps were searched again on PET-MAD alone, about three times as hard and from another seed. In rev-vdW-DF2 its top was over 0.1 eV lower (about 14% of a typical barrier) in 24, and that much higher in 11. Only 10 of the lower ones were converged saddles that lead to the products, and those were at most 0.5 eV lower.", "As a test of the program alone, VASP made r²SCAN+rVV10 single points on the same structures for 1099 steps of smaller fragments without spin. Its barriers differed from our DFT code's by a mean 0.004 eV (0.6% of their mean size), and by at most 0.03."], "outcome": "The top is a saddle that was converged on DFT's forces, with a negative curvature along its mode. DFT relaxations from its two sides gave the structures before and after it. Those could stop at 0.05 eV/Å, so either may be a shelf and no true minimum.", "top_above_the_reactants_eV": {"rev-vdW-DF2": 0.57, "r²SCAN+rVV10": 0.7, "optB88-vdW": 0.48, "RPBE": 0.21, "range": "0.49 eV, 100% of their mean size (0.22 eV without RPBE)"}, "top_above_the_free_molecule_eV": {"rev-vdW-DF2": -0.31, "r²SCAN+rVV10": -0.46, "optB88-vdW": -0.38, "RPBE": 0.75, "range": "1.21 eV, 255% of their mean size (0.15 eV without RPBE)", "signs": "differ, but only by RPBE's"}, "reaction_energy_eV": {"rev-vdW-DF2": -0.43, "r²SCAN+rVV10": -0.55, "optB88-vdW": -0.55, "RPBE": -0.66, "range": "0.23 eV, 42% of their mean size (0.12 eV without RPBE)", "signs": "agree"}, "rates": {"about": "By transition-state theory, at kT/h over the highest in free energy of the top and the two sides, with no tunnelling, diffusion or count of equivalent paths. Where two fragments meet, a constant is per site, and is to be multiplied by both coverages. The adsorbate's atoms vibrate harmonically on a rigid slab, with imaginary modes and those under 50 cm⁻¹ raised to that, which understates the entropy of what is loosely bound.", "°C": [200, 300, 400], "forward": {"rev-vdW-DF2_zero_point_change_to_the_top_eV": -0.19, "rev-vdW-DF2_prefactor_over_the_top_at_300_°C_per_s": "2.1e+14", "log10_rate_constant_per_s": {"rev-vdW-DF2": [10.2, 11.0, 11.6], "r²SCAN+rVV10": [8.8, 9.9, 10.6], "optB88-vdW": [11.1, 11.8, 12.2], "RPBE": [13.0, 13.1, 13.1], "range": [4.2, 3.2, 2.5], "range_without_RPBE": [2.3, 1.9, 1.6]}}, "backward": {"rev-vdW-DF2_zero_point_change_to_the_top_eV": -0.06, "rev-vdW-DF2_prefactor_over_the_top_at_300_°C_per_s": "1.3e+13", "log10_rate_constant_per_s": {"rev-vdW-DF2": [3.0, 4.8, 6.1], "r²SCAN+rVV10": [0.3, 2.6, 4.2], "optB88-vdW": [2.7, 4.6, 5.9], "RPBE": [3.4, 4.9, 5.9], "range": [3.1, 2.3, 1.9], "range_without_RPBE": [2.7, 2.2, 1.9]}}, "from_the_gas": {"about": "Of an ideal gas that is trapped at every collision, and then either leaves or takes this step, on 15 sites a nm².", "collisions_per_site_and_s_at_10_Pa": [8100.0, 7300.0, 6800.0], "log10_chance_per_collision": {"rev-vdW-DF2": [-0.4, -0.9, -1.2], "r²SCAN+rVV10": [0.0, -0.1, -0.3], "optB88-vdW": [-0.1, -0.4, -0.7], "RPBE": [-12.4, -11.2, -10.3], "range": [12.4, 11.1, 10.0], "range_without_RPBE": [0.4, 0.8, 0.9]}}}, "in_rev-vdW-DF2": {"apart": {"Hacac*": "C to 1 Co and 1 Si; O to 1 Si; C to 1 Si", "acac*": "O to 1 Si (×2)", "H*": "H to 1 Co and 1 Si"}, "along_the_path": {"before": {"eV_against_the_top_on_the_structures_mesh": -0.53, "parting_O14–H15_Å": 1.0, "bonded": "O to 1 Si"}, "top": {"eV_against_the_top_on_the_structures_mesh": 0.0, "parting_O14–H15_Å": 1.26, "bonded": "O to 1 Si"}, "after": {"eV_against_the_top_on_the_structures_mesh": -1.02, "parting_O14–H15_Å": 2.6, "bonded": "O to 1 Si (×2); H to 1 Co and 1 Si"}}, "at_the_top": {"bonds_to_the_slab_Å": {"O6–Si(s)": [1.75]}, "own_bonds_Å": {"C1–C5": 1.49, "C5–O6": 1.31, "C5–C7": 1.38, "C7–C9": 1.41, "C9–C10": 1.5, "C9–O14": 1.29}, "bader_charge_e": -0.52, "bader_charges_e": {"C1": 0.02, "C5": 0.67, "O6": -1.34, "C7": -0.03, "C9": 0.74, "C10": 0.01, "O14": -1.09}, "work_function_eV": {"clean": 5.15, "with_it": 4.09}, "largest_move_of_a_slab_atom_Å": 0.12, "wavenumbers_cm-1": "1133i 32 42 60 107 111 115 128 176 193 198 288 365 426 495 525 606 637 778 795 903 937 972 995 1008 1011 1022 1174 1252 1337 1341 1359 1403 1408 1421 1426 1490 1542 2899 2913 2986 2994 3052 3052 3102", "structure_Å": "C1 0.00 0.00 3.42; H2 0.24 0.78 2.67; H3 -1.07 0.12 3.66; H4 0.61 0.16 4.32; C5 0.23 -1.34 2.81; O6 -0.60 -1.63 1.82; C7 1.25 -2.17 3.22; H8 1.95 -1.75 3.95; C9 1.42 -3.54 2.93; C10 2.59 -4.28 3.50; H11 3.26 -4.56 2.65; H12 2.26 -5.22 3.96; H13 3.17 -3.69 4.22; O14 0.60 -4.27 2.26; H15 0.06 -3.94 1.17; Si(s) -0.43 -1.97 0.12"}}, "notes": ["In RPBE the reactant lies above the free molecule at this structure, so that method's rates here mean little.", "No barrier was sought between the gas and its adsorbed state."], "run_times": ["a search for a fragment's poses with the learned potential PET-MAD (123 atoms): 1,274 s on 16 vCPUs (AMD EPYC).", "a search for a step's saddles with the learned potential PET-MAD (123 atoms): 3,928 s on 16 vCPUs (AMD EPYC).", "rev-vdW-DF2 search for a saddle and its ends in our DFT code, with the learned potential PET-MAD choosing the steps, 2 runs (123 atoms): 1,131 to 1,381 s each on 16 vCPUs (AMD EPYC).", "rev-vdW-DF2 relaxation of a slab in our DFT code (108 atoms): 32 s on 16 vCPUs (AMD EPYC).", "rev-vdW-DF2 single point on a slab in our DFT code, with a search for lower electronic states, 3 runs (108 to 123 atoms): 27 to 439 s each on 16 vCPUs (AMD EPYC).", "r²SCAN+rVV10 single point on a slab in our DFT code, with a search for lower electronic states, 2 runs (108 to 123 atoms): 159 to 303 s each on 16 vCPUs (AMD EPYC).", "optB88-vdW single point on a slab in our DFT code, with a search for lower electronic states, 2 runs (108 to 123 atoms): 43 to 89 s each on 16 vCPUs (AMD EPYC).", "RPBE single point on a slab in our DFT code, with a search for lower electronic states, 2 runs (108 to 123 atoms): 38 to 73 s each on 16 vCPUs (AMD EPYC).", "searches for saddles and their ends with a learned potential, and not DFT (123 atoms): 27 s on one shared H100.", "rev-vdW-DF2 force constants of an adsorbate by finite differences in our DFT code, 3 runs (123 atoms): 636 to 778 s each on 16 vCPUs (AMD EPYC)."]}